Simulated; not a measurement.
{"formula": "Sm3Co2Ge3", "space_group": "Cmcm", "property": "electric field gradients and quadrupole couplings", "method": {"name": "r²SCAN", "program": "our DFT code", "known_error": "In our tests on 74 crystals, none a known magnet or with a U, 83 quadrupole couplings lay typically 10% from the measured ones, but small ones can be far off, and in four salts with nearly degenerate d orbitals Fe's Mössbauer splittings were mostly 1.6 to 3 times too large."}, "notes": ["The gradients are for atoms at rest. Vzz is the tensor's principal value of largest size. A coupling is the size of eQVzz/h, for the isotope's tabulated quadrupole moment Q (Stone, IAEA, INDC(NDS)-0833, 2021). A site's number counts its element's sites in the structure's order.", "The gradients are those of the magnetic state, whose order, uneven filling of the orbitals or slight distortion can give a site a gradient or an asymmetry that the structure's symmetry forbids. Where it makes a site's atoms differ, the largest is given. An NQR line leaves out the hyperfine field of that order, which would split it.", "In our tests on five metals of lanthanides with 4f in the core, each relaxed in both codes, our DFT code's and VASP's gradients at atoms other than the lanthanide and Pt differed by up to a quarter, and small ones and their asymmetries by more.", "Any hyperfine field from the 4f moments of Sm is left out.", "The remaining notes are on the crystal's structure and ground state.", "Sm is calculated as trivalent, with its 4f electrons held in the core, so their moment and levels are left out. Its PAW file is pslibrary's, regenerated with an added f projector that was set by agreement with VASP.", "r²SCAN puts the magnetic metals Cr, Fe and Co too low in energy beside many of their compounds, so one that has been made can seem unstable, most of all where that element is among its competing phases.", "r²SCAN can give a metal moments that are too large, or that the real one lacks, and can choose the wrong order."], "caution": "Some of these results are doubtful; see the notes after them.", "values": {"sites": {"Sm1": {"Vzz_1e21_V_per_m2": null}, "Sm2": {"Vzz_1e21_V_per_m2": null}, "Co": {"Vzz_1e21_V_per_m2": -5.58, "asymmetry": 0.84, "Vzz_axis": "at 62° to its shortest bond (to Ge)", "isotope": "59Co", "quadrupole_coupling_size_MHz": 56.6, "highest_NQR_line_MHz": 11.2}, "Ge1": {"Vzz_1e21_V_per_m2": 4.43, "asymmetry": 0.95, "isotope": "73Ge", "quadrupole_coupling_size_MHz": 21.0, "highest_NQR_line_MHz": 3.23}, "Ge2": {"Vzz_1e21_V_per_m2": 11.1, "asymmetry": 0.25, "isotope": "73Ge", "quadrupole_coupling_size_MHz": 52.6, "highest_NQR_line_MHz": 8.72}}}, "structure": {"cell": {"a": 4.243, "b": 10.678, "c": 14.211}, "sites": [["Sm", "4c", 0, 0.135, 0.25], ["Sm", "8f", 0, 0.4152, 0.1095], ["Co", "8f", 0, 0.2891, 0.5857], ["Ge", "4c", 0, 0.8299, 0.25], ["Ge", "8f", 0, 0.1245, 0.041]], "relaxed_in": "r²SCAN", "starting_structure": "a calculated one from the Open Quantum Materials Database"}, "ground_state": {"method": "r²SCAN", "program": "our DFT code", "energy_above_hull_meV_per_atom": 45, "magnetic_order_without_4f_moments": "antiferromagnetic"}, "notes_on_the_results": {"notes": ["In 10²¹ V/m², Vzz comes out as −12.0 (asymmetry 0.02) at Sm1 and +3.01 (asymmetry 0.26) at Sm2. That isn't given as a value, since the 4f electrons are frozen as a round shell, which leaves out their own gradient.", "By Löwdin's projections, Co's d orbitals hold 7.82 electrons, and dxy + dx²−y² − (dxz + dyz)/2 − dz² is −0.20, with z along the axis of Vzz. These counts move charge from anions to cations, so they compare only between sites with like neighbours, and to about 0.03 electron. A positive imbalance makes Vzz more positive, but uneven p orbitals, which aren't counted, often outweigh it.", "At Ge1 and Ge2, a coarser mesh of k-points may change the gradient by up to a quarter, or by 0.04 × 10²¹ V/m² where it is small.", "Where the asymmetry is near 1, Vzz's sign and axis say little."]}, "run_times": {"this_property": ["Our DFT code, r²SCAN single point with electric field gradients, 2 runs (32 atoms, spin-polarised): 67 s (84 k-points) and 1.8 min (168 k-points) on 16 vCPUs (AMD EPYC).", "Our DFT code, r²SCAN single point (32 atoms, 144 k-points, spin-polarised): 2.5 min on 16 vCPUs (AMD EPYC).", "Together these used 86 vCPU-minutes."]}}